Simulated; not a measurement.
{"formula": "ScRuRhSb", "space_group": "F-43m", "property": "Mössbauer parameters", "of": {"nucleus": "121Sb"}, "method": {"name": "r²SCAN", "program": "dft", "known_error": "In our tests its isomer shifts missed 16 measured ones by 0.5 mm/s on average, and its quadrupole couplings missed 83 measured ones of various elements, three of them Sb's, by 10% in the median."}, "notes": ["The parameters are for atoms at rest. Velocities are for the γ ray of 37.13 keV.", "The hyperfine field rests on the calculated magnetic order, leaves out its orbital and dipolar parts, and isn't given as a value. At Sb in Pd₂MnSb it was 15% too large (Phys. Rev. C 13, OSTI 7362589).", "The isomer shift is against InSb, from the density at the nucleus by a straight line that is fitted to the measured shifts of 16 sites. In our tests that line put InSb itself at +0.47 mm/s, and not at zero. How well it ranks similar crystals hasn't been tested.", "The values leave out spin–orbit coupling.", "The remaining notes are on the crystal's structure and ground state.", "The magnetic orders were compared without spin–orbit coupling, which is strong on Ru, and can change which is lowest.", "r²SCAN can give a metal moments that are too large, or that the real one lacks, and can choose the wrong order."], "structure": {"cell": {"a": 6.395}, "sites": [["Sc", "4a", 0, 0, 0], ["Ru", "4c", 0.25, 0.25, 0.25], ["Rh", "4d", 0.75, 0.75, 0.75], ["Sb", "4b", 0.5, 0.5, 0.5]], "relaxed_in": "r²SCAN", "starting_structure": "a calculated one from the Alexandria database"}, "values": {"sites": {"Sb": {"isomer_shift_mm_per_s": 3.39, "quadrupole_coupling_mm_per_s": 0, "contact_hyperfine_field_T": null}}}, "ground_state": {"method": "r²SCAN", "program": "dft", "energy_above_hull_meV_per_atom": 87, "magnetic_order": "ferromagnetic"}, "notes_on_the_results": {"notes": ["At Sb the calculation gives a contact hyperfine field of +23.4 T, counted as positive along the crystal's net spin moment.", "By Löwdin's projections, Sb's valence shell holds 1.44 s and 3.45 p electrons. These counts move charge from anions to cations, so they compare only between sites with like neighbours, and to about 0.03 electron. In a few test crystals an s electron was worth about −19 mm/s of shift, and a p electron +1."]}, "run_times": {"this_property": ["r²SCAN single point with electric field gradients (4 atoms, 25×25×25 k-mesh, spin-polarised): 46 s on 16 vCPUs (AMD EPYC).", "r²SCAN single point with electric field gradients (4 atoms, 18×18×18 k-mesh, spin-polarised): 55 s on 4 vCPUs (AMD EPYC).", "r²SCAN single point (4 atoms, 3,456 k-points, spin-polarised): 40 s on 4 vCPUs (AMD EPYC).", "Together these used 19 vCPU-minutes."]}}